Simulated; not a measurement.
{"material": "Cmcm Pd₃S(110) on P4/mmm TaRu(101)", "family": "joints between two conductors", "design": {"substrate": "TaRu", "film": "Pd3S", "fit": 1}, "method": "One abrupt interface between two stoichiometric slabs in vacuum, at 0 K, with the film strained to the substrate. Each crystal was relaxed beforehand in r²SCAN+rVV10 in VASP. The learned potential PET-MAD ranked its faces and endings, and with D3 chose the arrangement, and but for a ferromagnet set the film's thinning and inner displacements and each slab's far face, which DFT holds as they are. r²SCAN+rVV10 in our DFT code (PAW, 480 eV, dipole correction) relaxed up to 6 Å on each side of the interface, and the same atoms of each slab alone, for up to three pairs of endings. The values are those of the pair with the highest work of separation less what its two cuts cost in the potential.", "check_against_measurements": {"summary": "The works were compared with published values for 30 pairs. The 6 pairs of solid elements, whose values rest on estimated surface energies, were 0.27 J/m² off (root mean square), but the 24 of a metal on a carbide, nitride or boride, mostly measured as liquid drops and then raised by 28% (the median by which the solid metals' calculated surface energies exceed their liquids' measured surface tensions), were 1.3 J/m² too high on average, and their differences hardly beat predicting none (1.15 against 1.26 J/m²). The work functions of 41 faces, nearly all of elements, were 0.31 eV off, and 0.11 eV too low on average. Works between other compounds, and the distance, are unchecked. About a fifth of the library was added after this comparison: most of its magnets, ordered alloys and semimetals, every crystal of over 24 atoms, and those with Pr, Nd or a noble gas.", "properties": {"work of separation": {"bar": "missed, with an error in a change of 1.18 J/m², against a bar of 0.45 and 1.44 for predicting no change", "least_change_taken_as_resolved": "1.45 J/m²"}, "contact potential": {"bar": "missed, with an error in a change of 0.41 eV, against a bar of 0.30 and 0.82 for predicting no change", "least_change_taken_as_resolved": "0.45 eV"}}}, "warnings": ["Nothing tests whether the two crystals would react, or whether this interface could be grown. Other faces, endings or oxygen contents can give very different values."], "caution": "Some of these results are doubtful; see the notes after them.", "substrate": {"formula": "TaRu", "space_group": "P4/mmm", "lattice_lengths_A": [3.042, 3.042, 3.378], "face": "(101)", "cells_in_the_ending": 1, "outer_planes_before_relaxing": "TaRu, TaRu at 2.3 Å", "bare_work_function_eV": 4.71}, "film": {"formula": "Pd3S", "space_group": "Cmcm", "lattice_lengths_A": [7.367, 5.358, 6.299], "face": "(110)", "cells_in_the_ending": 1, "outer_planes_before_relaxing": "Pd, S at 0.6 Å, Pd at 1.3 Å, Pd₂ at 2.0 Å", "bare_work_function_eV": 5.07}, "fit": "1 cell of Pd₃S(110) on 2 of TaRu(101), with [1-10] along [10-1], in 27.7 Å² and 48 atoms; the film is strained by −0.2% and −3.4% in the plane and +1.8% along its normal", "values": {"work_of_separation_J_per_m2": 3.65, "shortest_distance_across_A": 2.29, "contact_potential_eV": 0.37}, "standard_errors": {}, "definitions": {"work_of_separation_J_per_m2": "The energy to part the interface into two relaxed slabs, with the film still strained.", "shortest_distance_across_A": "The shortest distance between an atom of the substrate and one of the film.", "contact_potential_eV": "The film's work function less the substrate's, on the bare faces that join."}, "search": ["the learned potential PET-MAD, with D3's dispersion, relaxed 48 placings of 3 pairs of endings, and has a work of separation of 4.14 J/m² for this one", "TaRu ends, before relaxing and in one cell of its face, in TaRu, TaRu at 2.3 Å", "Pd₃S ends, before relaxing and in one cell of its face, in Pd, S at 0.6 Å, Pd at 1.3 Å, Pd₂ at 2.0 Å"], "other_endings": ["in the same DFT with Pd₃S ending in Pd, Pd at 0.3 Å, S at 1.0 Å, Pd at 1.7 Å, which ranks 0.13 J/m² behind: contact potential +0.29 eV and work of separation 3.62 J/m²", "in the same DFT with Pd₃S ending in S, Pd at 0.7 Å, Pd₂ at 1.3 Å, Pd at 2.0 Å, which ranks 0.20 J/m² behind: contact potential +0.83 eV and work of separation 3.57 J/m²"], "bonding": "shortest distance across 2.29 Å (S–Ru, the film's atom first); contacts within 1.17 times their covalent radii and 0.7 Å of both atoms' shortest: S–Ru 3.6 per nm² at 2.29 Å, S–Ta 7.2 per nm² at 2.44 Å, Pd–Ru 7.2 per nm² at 2.68–2.87 Å, Pd–Ta 18.1 per nm² at 2.71–3.13 Å", "structure": {"cell_A": [[0.0, 4.546, 0.0], [-6.084, 0.0, 0.0], [0.0, 0.0, 38.4]], "symbols": "Ta Ru Ta Ru Ta Ru Ta Ru Ta Ru Ta Ru Ta Ru Ta Ru Ta Ru Ta Ru Ta Ru Ta Ru Pd S Pd Pd Pd Pd S Pd Pd S Pd Pd Pd Pd S Pd Pd S Pd Pd Pd Pd S Pd", "substrate_atoms": 24, "positions_from_the_learned_potential_A": [[-3.04, 3.04, 6.62], [-1.52, 0.77, 6.83], [-3.04, 0.76, 8.87], [-1.52, 3.04, 8.88], [-3.04, 2.99, 11.15], [-1.52, 0.71, 11.15], [-3.04, 0.68, 13.39], [-1.52, 2.96, 13.4], [-3.06, 2.95, 15.66], [-1.52, 0.63, 15.65], [-3.1, 0.73, 18.11], [-1.52, 2.82, 17.63], [-6.08, 3.04, 6.62], [-4.56, 0.77, 6.83], [-6.08, 0.76, 8.87], [-4.56, 3.04, 8.88], [0.0, 2.99, 11.15], [-4.56, 0.71, 11.15], [-0.0, 0.68, 13.39], [-4.56, 2.96, 13.38], [-6.07, 2.95, 15.66], [-4.56, 0.69, 15.64], [-6.02, 0.73, 18.12], [-4.56, 3.08, 17.66], [-4.44, 4.19, 31.78], [-4.53, 1.89, 31.74], [-1.5, 0.11, 30.57], [-6.02, 2.38, 30.04], [-3.03, 2.38, 30.02], [-4.52, 0.11, 29.21], [-1.48, 3.28, 28.61], [-1.5, 1.0, 27.96], [-4.54, 2.33, 27.57], [-4.54, 4.54, 26.96], [-1.49, 3.26, 26.25], [-6.06, 0.97, 25.58], [-3.02, 0.98, 25.58], [-4.54, 3.23, 24.92], [-1.5, 2.1, 24.26], [-1.48, 4.2, 23.42], [-5.91, 1.87, 22.71], [-4.57, 4.41, 22.88], [-3.18, 1.86, 22.73], [-5.93, 4.11, 21.05], [-3.17, 4.1, 21.08], [-4.55, 1.83, 20.11], [-1.52, 4.1, 19.54], [-1.51, 1.87, 20.31]], "relaxed_positions_A": [[-3.04, 3.04, 6.62], [-1.52, 0.77, 6.83], [-3.04, 0.76, 8.87], [-1.52, 3.04, 8.88], [-3.04, 2.99, 11.15], [-1.52, 0.71, 11.15], [-3.04, 0.26, 13.38], [-1.52, 2.51, 13.51], [-3.05, 2.48, 15.69], [-1.52, 0.17, 15.68], [-3.09, 0.23, 18.14], [-1.52, 2.27, 17.69], [-6.08, 3.04, 6.62], [-4.56, 0.77, 6.83], [-6.08, 0.76, 8.87], [-4.56, 3.04, 8.88], [0.0, 2.99, 11.15], [-4.56, 0.71, 11.15], [-0.0, 0.26, 13.38], [-4.56, 2.5, 13.52], [-6.08, 2.48, 15.69], [-4.56, 0.21, 15.68], [-6.03, 0.23, 18.14], [-4.56, 2.59, 17.7], [-4.46, 3.88, 31.82], [-4.55, 1.57, 31.78], [-1.52, -0.21, 30.61], [-6.05, 2.07, 30.07], [-3.05, 2.06, 30.06], [-4.54, -0.21, 29.25], [-1.5, 2.96, 28.65], [-1.52, 0.68, 28.0], [-4.56, 2.01, 27.61], [-4.56, 4.22, 27.0], [-1.51, 2.94, 26.29], [-6.08, 0.66, 25.62], [-3.04, 0.66, 25.62], [-4.56, 2.91, 24.95], [-1.52, 1.77, 24.33], [-1.52, 3.85, 23.44], [-5.93, 1.5, 22.76], [-4.57, 4.09, 22.91], [-3.2, 1.49, 22.77], [-5.93, 3.73, 21.09], [-3.19, 3.72, 21.1], [-4.56, 1.4, 20.1], [-1.52, 3.57, 19.57], [-1.52, 1.41, 20.42]], "largest_force_eV_per_A": 0.04}, "notes_on_the_results": {"known_limit": "The crystals have begun to react or mix, which the values include, where atoms have lost at least half of their shortest bonds to their own crystal and are bonded to the other: 1 Pd of Pd₃S (from S to Ru). Where a line on other endings gives only their values, their warnings weren't printed. Such an ending may have a field, charge in its bands, next to no gap or rearranged atoms, as about half of those in a test of junctions did.", "warnings": ["The interface has rearranged, moving an atom of Pd in Pd₃S by 1.9 Å. The work includes that, and another search could end elsewhere."]}, "run_times": ["structure search with the learned potential PET-MAD and D3 (48 atoms): 153 s on 16 vCPUs (AMD EPYC).", "r²SCAN+rVV10 relaxation of a slab in our DFT code, 7 runs (24 to 48 atoms): 45 to 450 s each on 16 vCPUs (AMD EPYC, Intel Xeon).", "r²SCAN+rVV10 single point of a slab in our DFT code, 7 runs (24 to 48 atoms): 26 to 158 s each on 16 vCPUs (AMD EPYC, Intel Xeon)."]}